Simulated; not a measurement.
{"formula": "Tl2AgCu2F7", "space_group": "I4/mmm", "property": "band gap", "method": {"name": "HSE06, without phonons or spin–orbit coupling", "program": "dft", "known_error": "In our tests on 44 magnetic insulators of 3d metals, HSE06 missed the measured gap, mostly an edge of absorption, by 0.7 eV on average, and was usually too wide."}, "notes": ["Spin–orbit coupling, which is left out, may narrow this gap.", "In our tests on 202 insulators with thallium, it took 0.15 eV off the gap in the median, and up to 1.0.", "Excitations within a partly filled d shell can absorb light far below this gap.", "HSE06 with spin–orbit coupling isn't set up here for magnets.", "Coordinates of k are in the reciprocal axes of the conventional cell.", "The remaining notes are on the crystal's structure and ground state.", "Without a U, r²SCAN can turn an insulating oxide or halide with moments into a metal.", "r²SCAN can give a metal moments that are too large, or that the real one lacks, and can choose the wrong order."], "caution": "The crystal's structure or ground state is in some doubt; see the notes after the results.", "values": {"band_gap_eV": 2.66, "gap_type": "indirect", "valence_top_at": "zone-boundary point k = (0.5, 0.5, 0)", "conduction_bottom_at": "Γ", "least_direct_gap_eV": 3.79, "least_direct_gap_at": "zone-boundary point k = (0.5, 0.5, 0.5)", "band_gap_with_spin_orbit_eV": null, "sizes_of_the_largest_moments_within_atomic_spheres_μB": {"Cu": 0.83}}, "structure": {"cell": {"a": 4.096, "c": 21.216}, "sites": [["Tl", "4e", 0, 0, 0.1802], ["Ag", "2a", 0, 0, 0], ["Cu", "4e", 0, 0, 0.4106], ["F", "2b", 0, 0, 0.5], ["F", "4e", 0, 0, 0.3206], ["F", "8g", 0, 0.5, 0.0864]], "relaxed_in": "r²SCAN", "starting_structure": "a calculated one from the Alexandria database"}, "ground_state": {"method": "r²SCAN", "program": "dft", "energy_above_hull_meV_per_atom": 43, "band_gap_eV": 0.0, "band_gap_with_spin_orbit_eV": 0.0, "magnetic_order": "antiferromagnetic"}, "notes_on_the_results": {"notes": ["The structure was relaxed as a metal's, since r²SCAN leaves it no gap.", "The remaining notes are on the crystal's structure and ground state.", "The Cu ions lie on a symmetry axis and, by a rough count from the net moment, may have their d level partly filled, and no run started from a Jahn–Teller distortion that alternates from ion to ion. So r²SCAN could have missed a gap that needs such a distortion, or an order of the orbitals or charges."]}, "run_times": {"this_property": ["HSE06 single point with band energies (12 atoms, 147 k-points, bands at 3 k-points, spin-polarised): 53 s on 16 vCPUs (Intel Xeon)."]}}